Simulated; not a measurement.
{"series": "Ru(acac)* (acac is acetylacetonate, C5H7O2), on the clean faces of conductors", "what_changes": "the face", "about": "These values are gathered from the members' own records, and the series may have further members that aren't given here. A pair of members is compared in the methods that have both. The methods disagree on it if two put it in opposite orders, each by more than any stated margin, and it's otherwise too close to tell if one is within that margin. Signs are counted likewise. A percentage is null where the mean size is within the margin. Agreement between methods doesn't show that they're right.", "quantities": [{"quantity": "the energy of Ru(solid) + 5 CH4(g) + 2 H2O(g) → Ru(acac)* + 8.5 H2(g), in eV", "methods_and_checks": ["Plane-wave PAW DFT. rev-vdW-DF2 made the structures and vibrations, from starts that learned potentials proposed, and r²SCAN+rVV10, optB88-vdW and RPBE are single points on those structures. optB88-vdW is close kin to rev-vdW-DF2, so their agreement shows little, and RPBE has no dispersion, so it binds large fragments too weakly. A star marks what is adsorbed. Each fragment is alone in its cell on a clean face, where a film that grows is crowded and rough. Energies are electronic, with no zero-point energy unless they say so. Against 9 binding energies of H, O and small molecules on Ru, Rh and Ir, derived from measurements, the mean absolute error was 0.33 eV (29% of the mean size) in rev-vdW-DF2, 0.49 (43%) in r²SCAN+rVV10, 0.33 (29%) in optB88-vdW and 0.29 (25%) in RPBE. In rev-vdW-DF2, all of them were too strong. RPBE's error is mostly that of NH₃ and two alkanes, which it binds too weakly or not at all. In rev-vdW-DF2, 7 differences between them of over 0.2 eV (0.61 on average) were 25% off, and 100% had the right sign. So rev-vdW-DF2 missed our pass mark (0.2 eV and 25%, with differences under 50% off and 85% right in sign). Trends between faces are barely tested. No measured case had a halogen, a precursor or a large ligand, or was on Mo or a compound. In all 26 whole reactions that were checked against tabulated enthalpies (of metal halides, carbonyls and RuO₄), all four methods put the way from the gaseous precursor to the film too far uphill, by a mean 1.6 to 1.9 eV a molecule (47% to 57% of the mean size). Their spread doesn't show this error, and how it's shared among the steps is unknown."], "members": [{"member": "CsCl-type RuSi(110)", "rev-vdW-DF2": 5.67, "r²SCAN+rVV10": 6.18, "optB88-vdW": 5.37, "RPBE": 6.97}, {"member": "Ru(0001)", "rev-vdW-DF2": 5.11, "r²SCAN+rVV10": 5.57, "optB88-vdW": 4.82, "RPBE": 6.8}, {"member": "Ru(10-11)", "rev-vdW-DF2": 4.08, "r²SCAN+rVV10": 4.44, "optB88-vdW": 3.89, "RPBE": 6.53}, {"member": "Ru(10-15)", "rev-vdW-DF2": 3.43, "r²SCAN+rVV10": 3.73, "optB88-vdW": 3.26, "RPBE": 5.77}, {"member": "RuAl(100)", "rev-vdW-DF2": 4.02, "r²SCAN+rVV10": 4.9, "optB88-vdW": 3.61, "RPBE": 5.66}, {"member": "RuAl(110)", "rev-vdW-DF2": 4.94, "r²SCAN+rVV10": 5.47, "optB88-vdW": 4.76, "RPBE": 7.25}], "agreement": {"margin": 0.05, "all methods but RPBE": {"on_each_member's_sign": {"agree": 6, "disagree": 0}, "on_each_pair's_order": {"agree": 14, "disagree": 1}}, "all methods": {"on_each_member's_sign": {"agree": 6, "disagree": 0}, "on_each_pair's_order": {"agree": 11, "disagree": 4}}, "r²SCAN+rVV10 against rev-vdW-DF2": {"on_each_member's_sign": {"agree": 6, "disagree": 0}, "on_each_pair's_order": {"agree": 14, "disagree": 1}, "mean_difference": 0.507, "mean_absolute_difference_as_percent_of_the_mean_size": 11.2, "mean_absolute_difference_in_changes_between_members_as_percent_of_their_mean_size": 22.6}, "optB88-vdW against rev-vdW-DF2": {"on_each_member's_sign": {"agree": 6, "disagree": 0}, "on_each_pair's_order": {"agree": 15, "disagree": 0}, "mean_difference": -0.257, "mean_absolute_difference_as_percent_of_the_mean_size": 5.7, "mean_absolute_difference_in_changes_between_members_as_percent_of_their_mean_size": 10.8}, "RPBE against rev-vdW-DF2": {"on_each_member's_sign": {"agree": 6, "disagree": 0}, "on_each_pair's_order": {"agree": 12, "disagree": 3}, "mean_difference": 1.95, "mean_absolute_difference_as_percent_of_the_mean_size": 43.0, "mean_absolute_difference_in_changes_between_members_as_percent_of_their_mean_size": 55.3}}}]}